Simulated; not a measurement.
{"formula": "V5Ru2Ir", "space_group": "I4/mmm", "property": "electric field gradients and quadrupole couplings", "method": {"name": "r²SCAN", "program": "dft", "known_error": "These runs use the DFT code's usual PAW data, as the ground state did."}, "notes": ["The gradients are for atoms at rest. Vzz is the tensor's principal value of largest size. A coupling is the size of eQVzz/h, for the isotope's tabulated quadrupole moment Q (Stone, IAEA, INDC(NDS)-0833, 2021). A site's number counts its element's sites in the structure's order.", "Spin–orbit coupling is left out, which can move the gradients at and beside Ir. In our tests it moved some heavy elements' by next to nothing, and Bi's in Bi₂Se₃ by over half.", "The gradients are those of the magnetic state, whose order, uneven filling of the orbitals or slight distortion can give a site a gradient or an asymmetry that the structure's symmetry forbids. Where it makes a site's atoms differ, the largest is given. An NQR line leaves out the hyperfine field of that order, which would split it.", "The remaining notes are on the crystal's structure and ground state.", "r²SCAN can give a metal moments that are too large, or that the real one lacks, and can choose the wrong order."], "caution": "Some of these results are doubtful; see the notes after them.", "values": {"sites": {"V1": {"Vzz_1e21_V_per_m2": -1.06, "asymmetry": 0.0, "isotope": "51V", "quadrupole_coupling_size_MHz": 1.33, "highest_NQR_line_MHz": 0.285}, "V2": {"Vzz_1e21_V_per_m2": 0.49, "asymmetry": 0.58, "isotope": "51V", "quadrupole_coupling_size_MHz": 0.61, "highest_NQR_line_MHz": 0.126}, "Ru": {"Vzz_1e21_V_per_m2": -0.47, "asymmetry": 0.0, "isotope": "101Ru", "quadrupole_coupling_size_MHz": 5.23, "highest_NQR_line_MHz": 1.57}, "Ir": {"Vzz_1e21_V_per_m2": 11.5, "asymmetry": 0.0, "Vzz_axis": "along c", "isotope": "191Ir", "quadrupole_coupling_size_MHz": 227, "highest_NQR_line_MHz": 114}}}, "structure": {"cell": {"a": 4.229, "c": 11.982}, "sites": [["V", "2a", 0, 0, 0], ["V", "8g", 0, 0.5, 0.1243], ["Ru", "4e", 0, 0, 0.2511], ["Ir", "2b", 0, 0, 0.5]], "relaxed_in": "r²SCAN", "starting_structure": "a calculated one from the Alexandria database"}, "ground_state": {"method": "r²SCAN", "program": "dft", "energy_above_hull_meV_per_atom": 47, "magnetic_order": "ferrimagnetic"}, "notes_on_the_results": {"notes": ["By Löwdin's projections in the DFT code, Ir's d orbitals hold 7.86 electrons, and dxy + dx²−y² − (dxz + dyz)/2 − dz² is +0.03, with z along the axis of Vzz. These counts move charge from anions to cations, so they compare only between sites with like neighbours, and to about 0.03 electron. A positive imbalance makes Vzz more positive, but uneven p orbitals, which aren't counted, often outweigh it.", "The gradient at Ir is less sure than the known error says.", "At V1, V2 and Ru, a coarser mesh of k-points may change the gradient by up to a quarter, or by 0.04 × 10²¹ V/m² where it is small."]}, "run_times": {"this_property": ["r²SCAN single point with electric field gradients (8 atoms, 4,000 k-points, spin-polarised): 50 s on 16 vCPUs (Intel Xeon).", "r²SCAN single point with electric field gradients on a coarser k-mesh as a check (8 atoms, 1,728 k-points, spin-polarised): 4.5 min on 4 vCPUs (Intel Xeon).", "r²SCAN single point (8 atoms, 864 k-points, spin-polarised): 93 s on 4 vCPUs (AMD EPYC).", "Together these used 38 vCPU-minutes."]}}